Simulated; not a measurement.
{"material": "amorphous SiO₂/largely crystalline HfO₂ with an oxide layer of 75% P and 25% Sr", "family": "dipole layers between amorphous silica and largely crystalline hafnia", "design": {"dopant": "Sr", "codopant": "P", "share": 75}, "added_cations_1e14_per_cm2": {"P": 5.44, "Sr": 1.81}, "method": "Learned potentials made this structure. NEP89 quenched the two films, and PET-MAD relaxed them, and then, with every mass set to 25 u, melted the middle of the stack at 5000 K, held it at 3200 K for 4.5 ps, cooled it to 1400 K in 9 ps and then to 100 K, and relaxed it. r²SCAN at 500 eV (PAW, Γ point, dipole correction) then relaxed it for up to 12 steps, towards 0.12 eV/Å. Atoms tagged 0 stayed where the potentials put them, and those tagged 2 moved as one body. The undoped stacks' and crystalline oxides' values were calculated beforehand in the DFT code, with the same PAW files. A threshold shift is the vacuum step of a blank, which is the same stack with a layer of HfO₂, less this stack's. In trials with P alone, no chain of bonds joined the silica to the hafnia in 3 of 16 cells. The shift of such a cell is that of two separate faces with the oxide between them, and not of a bonded gate stack.", "check_against_measurements": "This method missed its check: for six elements, differences between mean shifts were 0.32 V off, where 0.25 was allowed and predicting no change gives 0.44. That supports a large change's direction, and not its size. The other quantities are unchecked. No measured shift was compared for P. Measured with Sr alone, in other stacks: the most negative of five caps of unknown dose (Kirsch et al., Applied Physics Letters, 2008), whose shifts were 0.25 to 0.6 V in size (Sivasubramani et al., VLSI Symposium 2007).", "limits": "There is no silicon channel, gate metal or fixed charge, and the layer was put at the interface by hand. The potentials have no explicit long-range electrostatics. PET-MAD's energies favour large dipoles more than r²SCAN's do, so it probably exaggerates differences between layers. The slab's free faces can set its gap. The melt's height is fixed by an assumed volume for each oxide, which the added thickness mostly repeats.", "note": "This is one small glass. Its step scatters from glass to glass by 0.6 to 1.2 V, depending on the layer, so only the mean of many is a prediction. A state's shares are as the DFT code divides it among the atoms, and another division would give other shares.", "zero_of_the_shifts": "The blank only adds HfO₂ to HfO₂, which should shift nothing, yet its vacuum step lies 0.26 ± 0.05 V from that of the stack with no layer, for an unknown cause. So the zero of these shifts is unsure by about that much, and those from the blank were mostly more negative than the measured ones.", "threshold_shift_of_all_cells_V": {"mean": -0.526, "standard_error": 0.096, "cells": 126, "mean_from_the_stack_with_no_layer": -0.262}, "r2SCAN": {"vacuum_step_hafnia_less_silica_eV": -2.852, "slab_gap_eV": 2.921, "highest_filled_state_shares": {"O": 0.94, "Si": 0.04, "Hf": 0.0, "P": 0.0, "Sr": 0.02}, "lowest_empty_state_shares": {"O": 0.4, "Si": 0.0, "Hf": 0.6, "P": 0.0, "Sr": 0.0}, "threshold_shift_V": 1.327, "largest_force_left_eV_per_angstrom": 0.078, "dopants": {"P": {"effective_coordination_number": 3.89, "oxygen_bond_angstrom": 1.537, "share_of_its_oxygens_on_Si": 0.13, "share_of_its_oxygens_on_Hf": 0.65}, "Sr": {"effective_coordination_number": 4.95, "oxygen_bond_angstrom": 2.518, "share_of_its_oxygens_on_Si": 0.4, "share_of_its_oxygens_on_Hf": 0.3}}, "Si_O_Si_bridges": 46, "oxygens_on_one_Si": 5, "O_O_bonds": 0}, "structure_from_the_learned_potentials": {"cell_angstrom": [10.5, 10.5, 30.0], "elements": "O Si Si O O O Si O O O O Si O Si Si O Si Si O O O Si Si O O O O O O O O O Si O O O Si Si O O O Si O O O O Si O Si O Si O O O O Si O O Si Si O O Si Si O O Si O Si O O O Hf O O Hf O O Hf O O O Hf Hf Hf O O Hf O O Hf O O Hf O O O Hf O O O O O O Hf Hf O O O O O O O O O O O Hf Hf O O O O O O Hf Hf O O Hf O O Hf Hf Hf O O O O Hf O Hf Hf Hf O P O O Sr P O O O O P P O O O O O Sr O O P O O P O", "tags": "1101111001111010111110111011011110010100000000110000011001111100100100001221221122211221221112221111111221112112122212211121221222112222211112211111111111111111111111111", "positions_angstrom": [[1.418, 2.301, 9.386], [1.581, 7.846, 9.268], [0.545, 3.571, 8.8], [0.224, 1.946, 11.846], [0.375, 4.184, 10.319], [8.567, 3.16, 11.93], [3.035, 1.498, 12.468], [4.433, 6.752, 5.214], [5.133, 9.379, 5.709], [8.86, 0.922, 10.609], [4.86, 5.479, 9.438], [8.693, 6.068, 13.037], [0.056, 5.072, 16.149], [8.955, 9.348, 6.85], [5.964, 1.624, 12.054], [5.259, 4.156, 5.269], [9.552, 7.382, 10.53], [9.067, 1.612, 12.117], [1.951, 8.843, 10.433], [3.892, 8.615, 12.271], [7.444, 5.428, 12.264], [8.358, 6.497, 8.104], [3.355, 9.392, 11.028], [5.969, 3.242, 12.04], [2.574, 2.919, 11.802], [4.256, 7.725, 7.651], [8.407, 6.596, 9.727], [9.668, 6.857, 12.044], [6.817, 6.023, 8.027], [4.615, 1.297, 12.979], [9.41, 8.976, 10.495], [7.344, 1.054, 12.739], [5.708, 10.377, 9.43], [9.848, 2.943, 7.826], [9.446, 10.3, 8.064], [5.076, 4.751, 16.771], [4.066, 5.213, 5.648], [1.185, 2.828, 10.932], [5.896, 3.523, 7.68], [5.955, 1.586, 5.754], [10.474, 4.151, 5.537], [6.244, 3.152, 6.134], [1.408, 8.662, 7.887], [2.59, 8.597, 5.646], [10.284, 9.016, 5.925], [8.441, 7.936, 7.424], [7.279, 4.012, 11.49], [9.646, 1.14, 13.732], [6.064, 0.06, 6.368], [7.864, 3.404, 5.947], [1.165, 8.214, 6.354], [2.559, 4.74, 5.2], [1.379, 4.453, 7.703], [7.202, 9.745, 9.417], [2.906, 0.437, 11.291], [1.242, 4.994, 6.151], [0.971, 6.608, 6.183], [2.591, 6.603, 9.289], [0.631, 1.586, 14.374], [8.764, 10.171, 9.607], [4.513, 9.4, 9.865], [7.109, 4.144, 9.893], [9.262, 3.897, 6.612], [3.867, 6.323, 8.44], [5.741, 1.096, 10.527], [5.434, 0.229, 7.868], [4.122, 8.143, 6.053], [0.262, 7.009, 9.568], [6.134, 4.733, 8.741], [9.126, 5.378, 7.254], [7.634, 10.082, 6.211], [3.843, 5.244, 7.246], [0.541, 1.725, 17.687], [5.538, 7.702, 22.983], [5.536, 10.425, 22.79], [9.193, 1.783, 20.4], [9.037, 7.701, 22.982], [7.289, 5.215, 24.745], [9.009, 4.478, 17.344], [7.153, 4.169, 20.99], [9.04, 10.425, 22.79], [0.286, 2.775, 24.795], [9.037, 3.922, 24.372], [5.958, 6.553, 17.387], [8.964, 4.927, 20.619], [3.786, 5.216, 24.745], [9.035, 2.451, 22.982], [3.385, 2.284, 19.183], [3.786, 8.024, 24.797], [7.287, 2.774, 24.8], [5.624, 0.002, 20.665], [0.408, 0.943, 21.172], [9.64, 5.761, 18.772], [9.038, 9.172, 24.373], [0.288, 8.024, 24.796], [0.288, 10.466, 24.747], [7.975, 6.307, 16.343], [1.675, 4.644, 20.706], [9.266, 8.369, 19.671], [3.772, 6.23, 21.268], [4.083, 9.13, 20.533], [1.668, 8.451, 20.193], [9.55, 2.7, 16.778], [0.286, 5.216, 24.745], [2.038, 3.922, 24.371], [3.538, 7.389, 19.715], [1.667, 3.216, 18.799], [7.163, 7.732, 18.518], [7.287, 10.464, 24.747], [5.181, 6.177, 19.285], [3.793, 1.138, 21.002], [9.039, 5.175, 22.787], [3.838, 1.813, 17.158], [2.038, 10.424, 22.79], [5.538, 5.176, 22.789], [5.538, 2.451, 22.984], [7.279, 1.235, 21.034], [5.538, 3.922, 24.372], [7.287, 6.587, 23.271], [0.002, 3.595, 21.047], [5.577, 0.159, 16.159], [8.906, 3.377, 19.191], [2.038, 2.45, 22.982], [2.046, 6.006, 19.21], [3.787, 2.775, 24.798], [3.787, 1.335, 23.273], [5.315, 4.747, 20.694], [7.288, 8.024, 24.799], [2.036, 5.176, 22.788], [2.037, 9.172, 24.372], [2.078, 0.711, 18.95], [0.243, 6.243, 21.05], [0.286, 6.586, 23.271], [5.538, 9.172, 24.373], [0.286, 1.336, 23.272], [2.037, 7.702, 22.98], [3.787, 10.466, 24.748], [9.692, 0.817, 18.77], [3.023, 8.154, 15.351], [0.435, 7.287, 19.113], [3.526, 3.719, 20.681], [7.286, 1.336, 23.273], [3.787, 6.587, 23.271], [2.079, 10.305, 20.713], [9.45, 4.975, 13.963], [0.398, 4.776, 14.657], [0.682, 0.917, 15.873], [0.625, 3.221, 14.537], [4.819, 9.252, 14.141], [7.753, 7.592, 15.475], [4.044, 7.626, 17.62], [2.07, 1.15, 13.735], [1.45, 5.569, 14.047], [8.023, 7.235, 13.992], [5.977, 3.778, 17.557], [7.805, 7.973, 19.885], [7.011, 9.082, 20.56], [5.263, 3.329, 18.878], [5.129, 0.408, 18.663], [1.604, 8.164, 17.517], [8.436, 8.857, 15.85], [8.057, 0.861, 15.675], [6.72, 2.74, 16.794], [6.189, 7.709, 15.648], [2.926, 8.4, 16.791], [3.355, 9.92, 17.097], [7.038, 4.833, 18.093], [4.56, 0.465, 17.204], [7.692, 6.73, 20.816]]}, "structure_after_r2SCAN": {"cell_angstrom": [10.5, 10.5, 30.0], "elements": "O Si Si O O O Si O O O O Si O Si Si O Si Si O O O Si Si O O O O O O O O O Si O O O Si Si O O O Si O O O O Si O Si O Si O O O O Si O O Si Si O O Si Si O O Si O Si O O O Hf O O Hf O O Hf O O O Hf Hf Hf O O Hf O O Hf O O Hf O O O Hf O O O O O O Hf Hf O O O O O O O O O O O Hf Hf O O O O O O Hf Hf O O Hf O O Hf Hf Hf O O O O Hf O Hf Hf Hf O P O O Sr P O O O O P P O O O O O Sr O O P O O P O", "tags": "1101111001111010111110111011011110010100000000110000011001111100100100001221221122211221221112221111111221112112122212211121221222112222211112211111111111111111111111111", "positions_angstrom": [[1.39, 2.29, 9.419], [1.597, 7.873, 9.282], [0.545, 3.571, 8.8], [0.229, 2.096, 11.928], [0.401, 4.236, 10.302], [8.545, 3.29, 11.949], [3.003, 1.611, 12.546], [4.433, 6.752, 5.214], [5.133, 9.379, 5.709], [8.918, 1.026, 10.603], [4.86, 5.475, 9.44], [8.487, 6.26, 13.038], [-0.358, 5.17, 16.286], [8.955, 9.348, 6.85], [5.916, 1.735, 12.038], [5.259, 4.156, 5.269], [9.527, 7.46, 10.55], [9.046, 1.738, 12.1], [1.99, 8.905, 10.41], [3.978, 8.51, 12.223], [7.325, 5.547, 12.208], [8.358, 6.497, 8.104], [3.381, 9.381, 11.068], [5.935, 3.35, 12.044], [2.605, 2.97, 11.752], [4.256, 7.725, 7.651], [8.432, 6.633, 9.723], [9.538, 7.004, 12.102], [6.817, 6.023, 8.027], [4.592, 1.446, 13.023], [9.397, 9.053, 10.495], [7.3, 1.17, 12.71], [5.701, 10.477, 9.44], [9.848, 2.943, 7.826], [9.446, 10.3, 8.064], [4.63, 5.007, 16.635], [4.066, 5.213, 5.648], [1.187, 2.896, 10.932], [5.896, 3.523, 7.68], [5.955, 1.586, 5.754], [10.474, 4.151, 5.537], [6.244, 3.152, 6.134], [1.408, 8.662, 7.887], [2.59, 8.597, 5.646], [10.284, 9.016, 5.925], [8.441, 7.936, 7.424], [7.243, 4.109, 11.476], [9.556, 1.288, 13.721], [6.064, 0.06, 6.368], [7.864, 3.404, 5.947], [1.165, 8.214, 6.354], [2.559, 4.74, 5.2], [1.379, 4.453, 7.703], [7.202, 9.878, 9.48], [2.846, 0.346, 11.602], [1.242, 4.994, 6.151], [0.971, 6.608, 6.183], [2.594, 6.618, 9.292], [0.506, 1.818, 14.367], [8.777, 10.254, 9.61], [4.501, 9.531, 9.901], [7.129, 4.15, 9.878], [9.262, 3.897, 6.612], [3.867, 6.323, 8.44], [5.676, 1.225, 10.517], [5.434, 0.229, 7.868], [4.122, 8.143, 6.053], [0.296, 7.058, 9.694], [6.134, 4.733, 8.741], [9.126, 5.378, 7.254], [7.634, 10.082, 6.211], [3.843, 5.244, 7.246], [0.054, 1.944, 17.611], [4.954, 7.899, 22.854], [4.952, 10.622, 22.661], [8.624, 1.926, 20.255], [8.453, 7.898, 22.853], [6.705, 5.412, 24.616], [8.41, 4.568, 17.213], [6.573, 4.322, 20.873], [8.456, 10.622, 22.661], [-0.298, 2.972, 24.666], [8.453, 4.119, 24.242], [5.433, 6.837, 17.237], [8.363, 5.09, 20.477], [3.202, 5.413, 24.616], [8.451, 2.648, 22.853], [2.906, 2.496, 19.094], [3.202, 8.221, 24.668], [6.703, 2.971, 24.671], [5.035, 0.201, 20.553], [-0.16, 1.146, 21.052], [9.009, 5.953, 18.666], [8.454, 9.368, 24.244], [-0.296, 8.221, 24.667], [-0.296, 10.663, 24.618], [7.445, 6.513, 16.25], [1.106, 4.801, 20.563], [8.642, 8.542, 19.684], [3.213, 6.514, 21.119], [3.452, 9.368, 20.306], [1.002, 8.642, 20.191], [9.068, 2.818, 16.612], [-0.298, 5.413, 24.616], [1.454, 4.118, 24.242], [2.9, 7.607, 19.513], [1.161, 3.425, 18.762], [6.571, 7.995, 18.44], [6.703, 10.661, 24.618], [4.543, 6.426, 19.096], [3.236, 1.361, 20.91], [8.455, 5.372, 22.658], [3.361, 2.101, 17.043], [1.454, 10.621, 22.661], [4.954, 5.373, 22.66], [4.954, 2.648, 22.855], [6.699, 1.397, 20.902], [4.954, 4.119, 24.243], [6.703, 6.784, 23.142], [-0.589, 3.78, 20.919], [5.164, 0.488, 16.091], [8.359, 3.522, 19.036], [1.454, 2.647, 22.853], [1.43, 6.198, 19.103], [3.203, 2.972, 24.669], [3.203, 1.532, 23.144], [4.772, 5.037, 20.542], [6.704, 8.22, 24.67], [1.452, 5.372, 22.659], [1.454, 9.368, 24.243], [1.589, 0.926, 18.838], [-0.354, 6.41, 20.934], [-0.298, 6.783, 23.142], [4.954, 9.369, 24.244], [-0.298, 1.533, 23.143], [1.453, 7.899, 22.851], [3.203, 10.662, 24.619], [9.183, 0.983, 18.653], [2.231, 8.457, 15.27], [-0.2, 7.459, 19.077], [3.021, 3.964, 20.565], [6.702, 1.533, 23.144], [3.203, 6.784, 23.142], [1.502, 10.492, 20.581], [9.185, 5.2, 14.058], [0.098, 4.983, 14.804], [0.496, 1.154, 15.875], [0.405, 3.451, 14.572], [4.129, 9.482, 14.18], [7.313, 7.8, 15.358], [3.536, 7.886, 17.412], [2.027, 1.424, 13.857], [1.166, 5.851, 14.345], [7.694, 7.417, 13.914], [5.523, 4.102, 17.491], [7.175, 8.16, 19.833], [6.368, 9.231, 20.543], [4.761, 3.576, 18.744], [4.597, 0.697, 18.572], [1.173, 8.476, 17.63], [8.009, 9.044, 15.782], [7.661, 1.045, 15.376], [6.438, 3.181, 16.735], [5.747, 7.978, 15.481], [2.368, 8.695, 16.706], [2.928, 10.191, 16.91], [6.503, 5.173, 18.121], [4.093, 0.761, 17.087], [7.022, 6.88, 20.72]]}, "run_times": ["melt and quench of 2 cells with the learned potential PET-MAD, 64 runs (169 atoms): 3,320 to 8,867 s each on 4 vCPUs (AMD EPYC).", "r²SCAN relaxation, 127 runs (169 atoms): 142 to 1,340 s each on 16 vCPUs (AMD EPYC, Intel Xeon).", "HSE06 single point, 4 runs (169 atoms): 420 to 1,516 s each on 16 vCPUs (AMD EPYC, Intel Xeon)."]}